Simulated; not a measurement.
{"material": "amorphous Ge₂₀Te₈₀", "family": "selector and phase-change alloys", "design": {"base": "Te", "second": "Ge", "second_percent": 20, "third": null, "third_percent": 0, "fourth": null, "fourth_percent": 0}, "nominal_atomic_percent": {"Ge": 20.0, "Te": 80.0}, "method": "One cell of this glass, which learned potentials quenched from the melt and DFT then relaxed. One cell's values scatter about the glass's. The melts were cooled under a load, which was chosen to bring six trial glasses near their measured densities. So fast a quench leaves more disorder than a real glass has, and the composition may really crystallise or unmix. VASP then calculated the cells in r²SCAN+rVV10 at one k-point, without spin. A cell counts as relaxed if no force is over 0.15 eV/Å. A learned potential proposes how the ions follow a strain or a field, and directions in which it slides are pinned. That can leave one cell's modulus a fifth too high. The moduli are Voigt's averages, an upper bound. Neighbours are counted within 0.4 Å of the sum of their covalent radii but not across four-membered rings, and their means are over the atoms. The mean bond length averages each kind of bond's median. The formation energy is from the elements' crystals and molecules, whose runs had their own cutoff and k-meshes, with no correction. The electrons' responses are plain r²SCAN's. The spectrum is of independent electrons on a finer mesh, with the empty bands raised by HSE06's shift. Tauc's line is fitted where α is 100,000 to 400,000 per cm. The index is at 1550 nm, from that spectrum alone. The index leaves out the defects' absorption, below the Tauc gap or under 0.25 eV in r²SCAN. A nearly gapless cell's index can be a fifth from the others'.", "check_against_measurements": {"summary": "Against measurements on chalcogenide films and glasses, this method's mean error, and its root-mean-square error in a change, were: density 3% low and 4% (32 cases, and 1 with no value); Young's modulus 14% low and 20% (32 cases); index 7% high and 11% (18 cases); dielectric constant κ 4% high and 24% (8 cases, and 2 with no value); Tauc gap 22% low and 29% (27 cases). Over amorphous materials of all sorts, they were 1% high and 2% for 50 bond lengths, and 1% high and 13% for 53 coordination numbers. Between like materials the Tauc gap did no better than predicting no change. There were too few cases to judge dielectric constant κ. No formation energy or thermal conductivity was compared.", "properties": {"density": {"bar": "met", "least_change_taken_as_resolved": "10%"}, "Young's modulus": {"bar": "missed, with an error in a change of 20%, against a bar of 13% and 44% for predicting no change", "least_change_taken_as_resolved": "22%"}, "refractive index": {"bar": "missed, with an error in a change of 11%, against a bar of 3.5% and 22% for predicting no change", "least_change_taken_as_resolved": "13%"}, "mean bond length": {"bar": "missed, with an error in a change of 2.7% among films, against a bar of 2% and 22% for predicting no change", "least_change_taken_as_resolved": "4%"}, "mean coordination number": {"bar": "missed, with an error in a change of 13% (15% among films), against a bar of 10% and 69% for predicting no change", "least_change_taken_as_resolved": "17%"}}, "failed": {"Tauc gap, between like materials": "an error in a change of 29%, against a bar of 9% and 24% for predicting no change"}}, "atoms_in_the_cell": {"Ge": 20, "Te": 80}, "density_g_per_cm3": 5.456, "youngs_modulus_gpa": 19.376, "mean_coordination": 2.6, "mean_bond_length_angstrom": 2.752, "formation_energy_ev_per_atom": 0.095, "refractive_index": 4.802, "tauc_gap_ev": 0.452, "bulk_modulus_gpa": 15.688, "shear_modulus_gpa": 7.486, "hse06_gap_between_levels_at_gamma_ev": 0.435, "failures": ["It gave no response to a field. Its gap in r²SCAN is under 0.25 eV, which is too narrow for a finite field."], "structure_from_the_learned_potential": {"cubic_cell_side_angstrom": 15.1, "positions_angstrom": {"Ge": [[3.447, 13.584, 14.21], [5.961, 9.016, 5.525], [10.67, 12.967, 11.909], [5.743, 7.615, 0.054], [4.554, 5.589, 2.993], [11.024, 6.252, 6.157], [11.762, 10.803, 12.7], [10.995, 3.548, 7.923], [10.48, 1.278, 2.814], [0.701, 15.035, 6.16], [12.088, 13.662, 0.299], [1.005, 10.938, 0.125], [1.925, 6.677, 1.07], [0.621, 14.025, 1.85], [6.692, 12.508, 12.726], [7.982, 14.661, 0.579], [5.451, 2.291, 4.231], [1.09, 2.366, 8.811], [12.908, 4.017, 3.427], [4.033, 4.793, 9.279]], "Te": [[4.29, 14.972, 5.059], [6.757, 12.152, 4.463], [14.175, 0.049, 11.199], [13.649, 4.421, 0.977], [13.735, 8.318, 14.641], [9.887, 8.056, 0.986], [5.615, 12.485, 8.806], [4.821, 11.086, 11.491], [4.852, 1.744, 1.658], [8.401, 12.398, 10.768], [5.116, 7.161, 9.053], [5.906, 14.178, 2.407], [7.093, 5.439, 3.618], [3.369, 11.919, 1.12], [3.209, 7.785, 3.33], [10.745, 5.366, 3.708], [11.076, 8.369, 9.503], [5.605, 3.275, 7.811], [12.349, 4.537, 11.845], [14.103, 1.506, 7.304], [14.35, 7.811, 2.181], [5.669, 1.117, 9.508], [7.89, 5.984, 0.877], [8.124, 8.958, 9.013], [3.359, 3.929, 4.584], [3.26, 12.038, 7.493], [15.064, 9.534, 8.412], [14.952, 4.788, 4.779], [10.54, 8.54, 12.181], [14.313, 8.356, 6.077], [12.921, 1.286, 3.859], [11.909, 13.882, 9.75], [5.863, 6.486, 6.314], [11.767, 10.699, 0.204], [7.559, 6.2, 10.829], [2.83, 0.453, 7.569], [14.555, 13.251, 13.223], [8.769, 10.011, 2.685], [3.529, 9.495, 6.486], [7.424, 9.177, 13.6], [13.253, 12.418, 4.23], [13.917, 7.927, 10.329], [13.721, 0.722, 1.176], [9.031, 5.224, 7.533], [4.205, 4.948, 0.467], [5.262, 6.888, 12.365], [10.619, 2.751, 0.706], [6.803, 14.087, 6.497], [11.404, 2.45, 10.316], [8.763, 1.92, 4.677], [1.959, 0.414, 15.084], [0.21, 6.05, 13.731], [8.404, 1.832, 10.19], [10.801, 12.834, 5.68], [2.426, 12.518, 12.046], [7.736, 2.287, 1.132], [10.105, 13.848, 2.294], [8.238, 10.045, 6.502], [0.026, 12.499, 6.201], [7.52, 11.528, 15.017], [2.903, 9.148, 14.447], [14.989, 4.085, 10.699], [5.995, 9.167, 2.825], [13.059, 5.127, 7.37], [1.786, 4.865, 7.994], [11.533, 8.841, 5.875], [14.209, 10.705, 11.771], [1.534, 0.67, 3.771], [1.191, 4.186, 2.311], [10.642, 1.268, 6.629], [11.453, 11.623, 8.046], [9.208, 5.083, 12.898], [10.563, 14.975, 13.57], [0.639, 10.195, 2.692], [0.599, 2.214, 12.744], [1.974, 7.64, 12.303], [4.029, 4.114, 11.817], [2.991, 1.526, 11.237], [5.647, 14.813, 13.364], [8.036, 2.565, 12.843]]}}, "structure_relaxed_by_dft": {"cubic_cell_side_angstrom": 15.253, "positions_angstrom": {"Ge": [[3.261, 13.616, 14.381], [6.012, 9.164, 5.747], [10.494, 13.171, 12.3], [6.006, 7.61, 0.664], [4.623, 5.627, 3.103], [11.331, 6.478, 6.085], [11.531, 10.971, 13.107], [11.346, 3.782, 7.882], [10.504, 1.468, 2.845], [0.789, 15.184, 6.18], [12.071, 13.829, 0.509], [1.003, 10.938, 0.129], [1.99, 6.829, 1.082], [0.52, 14.042, 1.967], [6.53, 12.461, 12.842], [8.153, 14.699, 0.42], [5.666, 2.173, 3.889], [1.239, 2.648, 8.737], [13.15, 4.12, 3.377], [4.134, 4.762, 9.148]], "Te": [[4.448, 15.106, 4.937], [6.977, 12.359, 4.534], [14.039, 0.075, 11.466], [13.922, 4.373, 0.899], [13.943, 8.419, 14.792], [10.21, 8.477, 1.042], [5.493, 12.627, 9.022], [4.692, 11.105, 11.441], [4.895, 1.646, 1.352], [8.245, 13.173, 11.001], [5.484, 7.058, 9.317], [6.014, 14.192, 2.469], [7.179, 5.535, 3.688], [3.307, 12.039, 1.189], [3.2, 7.796, 3.462], [11.077, 5.632, 3.601], [11.011, 8.675, 9.799], [5.638, 3.266, 7.564], [12.578, 4.576, 11.91], [14.397, 1.52, 7.409], [14.495, 7.911, 2.191], [6.031, 1.132, 9.245], [8.145, 6.099, 1.104], [8.053, 9.38, 9.34], [3.557, 3.762, 4.511], [3.283, 12.142, 7.48], [15.179, 9.588, 8.741], [0.018, 4.922, 4.659], [10.266, 8.759, 12.449], [14.535, 8.577, 6.273], [12.947, 1.338, 3.945], [11.768, 14.019, 10.11], [6.113, 6.646, 6.525], [11.893, 10.769, 0.491], [7.905, 5.865, 10.76], [2.976, 0.521, 7.472], [14.688, 13.326, 13.399], [8.812, 10.119, 2.89], [3.627, 9.481, 6.835], [6.845, 8.751, 13.664], [13.357, 12.559, 4.423], [13.855, 7.908, 10.447], [13.744, 0.636, 1.304], [9.355, 5.422, 7.5], [4.381, 5.344, 0.456], [5.717, 6.276, 12.408], [10.679, 2.919, 0.722], [6.774, 14.314, 6.58], [11.737, 2.58, 10.21], [8.873, 2.034, 4.823], [1.672, 0.258, 15.188], [0.261, 6.19, 13.854], [8.665, 1.911, 9.924], [10.947, 13.043, 5.877], [2.194, 12.426, 12.269], [7.734, 2.186, 0.802], [10.09, 14.162, 2.404], [8.203, 10.304, 6.796], [15.253, 12.667, 6.375], [7.558, 11.347, 14.928], [2.988, 9.21, 14.652], [15.241, 4.311, 10.604], [5.961, 9.299, 2.97], [13.386, 5.378, 7.283], [1.92, 5.177, 7.845], [11.799, 9.073, 6.004], [13.942, 10.909, 12.04], [1.497, 0.622, 3.752], [1.269, 4.215, 2.179], [10.969, 1.483, 6.598], [11.531, 11.811, 8.262], [9.458, 4.723, 12.97], [10.642, 0.007, 13.924], [0.677, 10.24, 2.746], [0.509, 2.283, 12.651], [2.257, 7.588, 12.509], [4.073, 3.746, 11.59], [2.699, 1.261, 11.36], [5.457, 14.737, 13.52], [8.107, 2.324, 12.674]]}}, "run_times": ["melt and quench on a learned NEP in LAMMPS, and an anneal on PET-MAD-S 1.6, 6 runs (100 atoms): 1,069 to 1,105 s each on 4 vCPUs (AMD EPYC).", "r²SCAN+rVV10 relaxation in VASP, 6 runs (100 atoms): 1,199 to 2,163 s each on 16 vCPUs (AMD EPYC, Intel Xeon).", "r²SCAN response to a field in VASP, with no result, 3 runs: 84 to 145 s each on 16 vCPUs (Intel Xeon).", "r²SCAN+rVV10 elastic constants in VASP, 6 runs (100 atoms): 1,219 to 1,689 s each on 16 vCPUs (AMD EPYC, Intel Xeon).", "HSE06 levels in VASP, 4 runs (100 atoms): 248 to 299 s each on 16 vCPUs (AMD EPYC, Intel Xeon).", "r²SCAN optical spectrum in VASP, 4 runs (100 atoms): 468 to 819 s each on 16 vCPUs (AMD EPYC, Intel Xeon).", "r²SCAN response to a field in VASP (100 atoms): 2,135 s on 16 vCPUs (Intel Xeon).", "r²SCAN+rVV10 force constants in VASP (100 atoms): 508 s on 16 vCPUs (Intel Xeon)."]}